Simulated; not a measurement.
{"formula": "NaTlNpBr6", "space_group": "P-31c", "property": "relaxed structure and formation energy", "method": {"name": "r²SCAN+rVV10", "program": "dft", "known_error": "On compounds of Pa to Cm in our tests, with or without rVV10, it missed over 50 measured formation enthalpies by 0.07 to 0.08 eV per atom and 147 volumes by 2.2% on average."}, "notes": ["A learned potential took the relaxation's first steps, and DFT finished it. No distortion of lower symmetry was looked for, except any that an order of spins or orbitals brings, so the crystal may be unstable against one.", "The hull is built from a list of measured and predicted phases of these elements, in the same method. Most of those were relaxed by a learned potential and then loosely by DFT, which in a few left the potential's cell as it was.", "In our tests the cohesive energies of Th to Cm missed by up to 1 eV per atom.", "Without spin–orbit coupling, which lowers free atoms of Tl, Pb, Bi and Po, the cohesive energy is too high.", "The formation energy is relative to bcc Na, hcp Tl, α-Np and solid Br₂.", "Our list of phases has no other structure of this formula, so none was compared.", "A partly filled 5f shell has several states in r²SCAN, and a calculation can end in one that is up to 0.1 eV per atom above the lowest, with another gap and another ranking of the magnetic orders.", "The moments on neptunium are the spins alone, without the orbital moment, which opposes the spin and is usually as large or larger. The real moments on neptunium, and their order, may be quite different, or they may vanish.", "Neptunium has no stable isotope, so this crystal is radioactive.", "r²SCAN+rVV10 can choose the wrong magnetic order, or give one to a crystal that really has none."], "caution": "Some of these results are doubtful; see the notes after them.", "values": {"formation_energy_eV_per_atom": -1.521, "energy_above_hull_meV_per_atom": 22, "cohesive_energy_eV_per_atom": 3.44, "band_gap_eV": 1.46, "gap_is_direct": false, "least_direct_gap_eV": 1.55, "density_g_per_cm3": 4.89, "volume_Å3_per_atom": 35.59, "magnetic_order": "ferromagnetic", "kind_of_order_is_decided_in_this_method": false, "net_moment_μB_per_formula_unit": 3.0, "dimensions_of_bonding": 3, "is_polar": false, "nearest_neighbours_Å": {"Np–Br": 2.77, "Na–Br": 2.93, "Tl–Br": 3.24}, "neighbours": {"Na": "6 Br at 2.93 Å [NaBr₆ octahedron, angles 80 to 95°]", "Tl": "6 Br at 3.24 Å [TlBr₆ octahedron]", "Np": "6 Br at 2.77 Å [NpBr₆ octahedron, angles 86 to 95°]", "Br": "1 Np at 2.77 Å, 1 Na at 2.93 Å and 1 Tl at 3.24 Å"}, "lowest_mixture_of_other_formulas": [{"formula": "Na2NpBr6", "space_group": "P-3m1", "share_of_atoms": 0.5, "formation_energy_eV_per_atom": -1.706, "structure_is_by_analogy": true}, {"formula": "Tl2NpBr6", "space_group": "P2_1/c", "share_of_atoms": 0.5, "formation_energy_eV_per_atom": -1.379, "structure_is_from": "Alexandria"}], "energy_above_that_mixture_meV_per_atom": 22}, "structure": {"cell": {"a": 7.396, "c": 13.522}, "sites": [["Na", "2c", "1/3", "2/3", 0.25], ["Tl", "2b", 0, 0, 0], ["Np", "2d", "2/3", "1/3", 0.25], ["Br", "12i", 0.0165, 0.3754, 0.6311]], "relaxed_in": "r²SCAN+rVV10", "before_relaxation": {"source": "a calculated one from the Alexandria database", "space_group": "P-31c", "cell": {"a": 7.549, "c": 14.146}, "sites": [["Na", "2c", "1/3", "2/3", 0.25], ["Tl", "2b", 0, 0, 0], ["Np", "2d", "2/3", "1/3", 0.25], ["Br", "12i", 0.0231, 0.3756, 0.6364]]}}, "notes_on_the_results": {"notes": ["Through its 6 Br, Na shares edges with 3 Np, and corners with 6 Tl. Through its 6 Br, Tl shares corners with 6 Na and 6 Np. Through its 6 Br, Np shares edges with 3 Na, and corners with 6 Tl.", "The magnetic order is undecided, since the lowest states are too close to rank with confidence.", "The magnetic order is in doubt, since the runs that ranked the orders may have filled the orbitals differently.", "The band gap runs from the top of the valence bands at Γ in the minority spin to the bottom of the conduction bands at a point near k = (0.33, 0.33, 0.44) in the other. The least direct gap within one spin lies at a point near k = (0.67, −0.33, 0.36). r²SCAN puts the filled 5f levels of neptunium too high and the empty ones too low, so the real gap may be much wider than r²SCAN's, as it was by 1.5 to 2 eV in our tests of three dioxides. The calculation leaves out spin–orbit coupling, which may narrow its gap. In our tests on 202 insulators with thallium, it took 0.15 eV off the gap in the median, and up to 1.0. Here k is in the reciprocal axes of the conventional cell.", "Its bands and formation energy have no values with spin–orbit coupling, since the further runs for that didn't find the crystal's gap again, even without the coupling. In r²SCAN+rVV10 their gaps are 1.38 eV with it and none without it, on their own k-mesh."]}, "run_times": {"relaxation_and_ground_state": ["The learned potential PET-OMat, first guess at the structure, which DFT may not use (18 atoms): 9 s on 4 vCPUs (Intel Xeon).", "r²SCAN+rVV10 single point, 4 runs (18 atoms, 18 k-points): from 49 s (light settings) to 3.1 min (spin-polarised, light settings) on 4 vCPUs (Intel Xeon), summing to 7.9 min.", "r²SCAN+rVV10 single point, 5 runs (spin-polarised, light settings): from 27 s (18 atoms, 32 k-points) to 3.8 min (36 atoms, 16 k-points) on 16 vCPUs (Intel Xeon), summing to 7.9 min.", "r²SCAN+rVV10 single point (36 atoms, 40 k-points, spin-polarised): 9.1 min on 32 vCPUs (Intel Xeon).", "r²SCAN+rVV10 relaxation, 5 runs (spin-polarised): from 1.9 min (18 atoms, 196 k-points, 2 steps) to 5.4 min (36 atoms, 40 k-points, 2 steps) on 16 vCPUs (Intel Xeon), summing to 18 min.", "r²SCAN+rVV10 relaxation, 2 runs (36 atoms, spin-polarised, 2 steps): 5.0 min (9 k-points) and 12 min (40 k-points) on 32 vCPUs (Intel Xeon).", "r²SCAN+rVV10 single point with band energies, 5 runs (18 atoms, spin-polarised): from 25 s to 2.1 min (both of those: 75 k-points, bands at 30 k-points) on 16 vCPUs, summing to 4.4 min.", "r²SCAN+rVV10+SOC single point with band energies (18 atoms, 12 k-points, bands at 12 k-points): 3.3 min on 16 vCPUs (Intel Xeon).", "Together these used 24 vCPU-hours."]}}